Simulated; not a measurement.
{"formula": "Rb5Li6B11O22", "space_group": "C2", "property": "Pockels effect", "method": {"name": "r²SCAN perturbation theory for χ⁽²⁾, the Raman tensors, the Born charges and the vibrations at Γ, in a clamped cell at 0 K and at low optical frequency", "program": "The DFT code, with our own scripts for combining those by Veithen, Gonze and Ghosez's formula", "known_error": "In our tests on ten bulk crystals with gaps over 1.5 eV in r²SCAN, a main entry was typically 16% from the measured one and 0.6 to 1.3 times it, but three or four times off against films of AlN and GaN, and other entries were rougher."}, "notes": ["r is in Voigt's notation, with x along a, y along b and z normal to both. Symmetry gives the entries that aren't listed, and all change sign in the inverted crystal.", "Each largest value is over all polarisations of the light and directions of the field. The field's sense, which isn't given, is the one that makes r positive, and its parts' signs follow that.", "A field E changes the refractive index n by −n³rE/2.", "The electrons' and the ions' parts are given for the six largest entries only.", "The remaining notes are on the crystal's structure and ground state.", "The gap in r²SCAN is typically 20 to 30% too narrow, by our tests."], "structure": {"cell": {"a": 11.636, "b": 7.111, "c": 13.756, "beta": 106.98}, "sites": [["Rb", "2a", 0, 0, 0], ["Rb", "4c", 0.1795, 0.145, 0.7873], ["Rb", "4c", 0.2019, 0.3383, 0.4112], ["Li", "4c", 0.0805, 0.5249, 0.5946], ["Li", "4c", 0.2084, 0.3115, 0.046], ["Li", "4c", 0.2254, 0.6758, 0.7678], ["B", "2b", 0, 0.1488, 0.5], ["B", "4c", 0.0053, 0.8547, 0.4093], ["B", "4c", 0.0127, 0.7161, 0.7654], ["B", "4c", 0.0485, 0.4173, 0.164], ["B", "4c", 0.1457, 0.5602, 0.9257], ["B", "4c", 0.1572, 0.9091, 0.3162], ["O", "2b", 0, 0.3376, 0.5], ["O", "2b", 0, 0.7477, 0.5], ["O", "4c", 0.0462, 0.0453, 0.5892], ["O", "4c", 0.0517, 0.5333, 0.2454], ["O", "4c", 0.0629, 0.4119, 0.9144], ["O", "4c", 0.0633, 0.75, 0.6813], ["O", "4c", 0.07, 0.8637, 0.2253], ["O", "4c", 0.1181, 0.7105, 0.8587], ["O", "4c", 0.1305, 0.8771, 0.4067], ["O", "4c", 0.1408, 0.3125, 0.1587], ["O", "4c", 0.2362, 0.4805, 0.6831], ["O", "4c", 0.2504, 0.0558, 0.0012]], "relaxed_in": "r²SCAN", "starting_structure": "a measured one from the Crystallography Open Database"}, "values": {"largest_r_pm_per_V": 1.03, "largest_n3r_pm_per_V": 3.74, "largest_n3r_over_the_permittivity_along_the_field_pm_per_V": 0.57, "of_the_largest_r": {"light_polarised": "at θ = 61° from z and φ = 180° from x", "field": "along b", "electrons_part_pm_per_V": 0.04, "ions_part_pm_per_V": 0.99, "clamped_permittivity_along_the_field": 6.55, "vibrations_that_give_most": [{"frequency_cm-1": 49, "part_pm_per_V": 0.56, "kinetic_energy": "76% on Rb and 17% on O"}, {"frequency_cm-1": 53, "part_pm_per_V": 0.33, "kinetic_energy": "83% on Rb and 13% on O"}]}, "r_pm_per_V": {"r41": 0.73, "r12": 0.73, "r52": -0.55, "r61": 0.27, "r22": -0.08, "r43": -0.07, "r63": 0.05, "r32": 0.04}, "electrons_parts_pm_per_V": {"r41": 0.05, "r12": 0.09, "r52": 0.05, "r61": 0.09, "r22": -0.14, "r43": 0.07}, "ions_parts_pm_per_V": {"r41": 0.68, "r12": 0.64, "r52": -0.6, "r61": 0.18, "r22": 0.06, "r43": -0.14}, "refractive_indices_for_light_polarised": {"along b": 1.526, "at θ = 56° from z and φ = 180° from x": 1.536, "at θ = 34° from z and φ = 0° from x": 1.559}}, "ground_state": {"method": "r²SCAN", "program": "dft", "energy_above_hull_meV_per_atom": 2, "magnetic_order": "none"}, "notes_on_the_results": {"notes": ["The electrons' response keeps r²SCAN's own gap, which is about 5.0 eV on its k-mesh, though a mesh can miss the band edges. The cell is clamped, as above its acoustic resonances, so the part that a piezoelectric strain adds is left out.", "An assumed error of 0.06 eV/Å² in the force constants could change the largest r by about 0.23 pm/V.", "The product n³r is largest for about the same light and field as r.", "The ratio of n³r to the clamped permittivity along the field is largest for about the same light and field as r."]}, "run_times": {"this_property": ["r²SCAN DFPT Raman tensors and χ⁽²⁾ with their ground state (44 atoms, 18 k-points, further k-points of its own for the field's response): 3.0 min on 16 vCPUs (Intel Xeon).", "r²SCAN DFPT Γ-point phonons, permittivity and Born charges with their ground state (44 atoms, 24 k-points, further k-points of its own for the field's response): 4.8 min on 16 vCPUs (Intel Xeon).", "Together these used 2.1 vCPU-hours."]}}